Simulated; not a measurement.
{"material": "β-Al₀.₅Ga₁.₅O₃/β-Al₁.₂₅In₀.₂₅Ga₀.₅O₃ on β-Ga₂O₃(−201)", "family": "junctions of β-Ga₂O₃'s alloys", "design": {"substrate": "beta-Ga2O3", "face": "-201", "first": "beta-Al0.5Ga1.5O3", "second": "beta-Al1.25In0.25Ga0.5O3"}, "junction": "β-Al₀.₅Ga₁.₅O₃/β-Al₁.₂₅In₀.₂₅Ga₀.₅O₃ on β-Ga₂O₃(−201)", "structure": "β-gallia", "substrate": "β-Ga₂O₃", "face": "(−201)", "method": {"program": "dft", "version": "0.2.0 for most permittivities and relaxations of superlattices", "settings": "PAW at 520 eV. Each layer is relaxed in r²SCAN as a strained bulk crystal. Its band edges are those of a dielectric-dependent hybrid, which is PBE0 with its share of exact exchange set once to the inverse of the layer's electronic permittivity in r²SCAN. r²SCAN adds the shifts from a finer k-mesh and from spin–orbit coupling. The potentials at the atoms of an r²SCAN superlattice line up the two layers, whose middles are held while the interfaces relax, and the barriers are the mean of its two interfaces'."}, "check_against_measurements": {"summary": "The barrier for electrons was compared with 10 measured junctions of β-(Al,Ga)₂O₃ on β-Ga₂O₃ (Bhuiyan et al., 2020, 2021 and 2023; Wakabayashi et al., 2018), each a valence offset from photoemission plus measured gaps, with up to 52% Al, which was rounded to eighths. Its mean error was 0.07 eV in a value and 0.12 eV in a change between two junctions, but nine of the ten come from one laboratory and are uncertain by 0.15 to 0.2 eV, and four are on (100), which isn't offered here since its calculated value depends by up to 0.2 eV on where the alloy's cell is cut. The barrier for holes, on which the type of alignment rests, failed its check, and the face's effect, alloys with In or more Al, other substrates and the gaps are unchecked.", "properties": {"barrier for electrons": {"bar": "met", "least_change_taken_as_resolved": "0.2 eV"}}, "failed": {"barrier for holes": "an error in a change of 0.133 eV, against a bar of 0.06 and 0.125 for predicting no change"}}, "warnings": "An alloy is one small ordered cell, the interfaces are undoped, and the atoms don't vibrate. Whether a layer could be grown, or would relax its strain, separate or take another structure, is untested.", "definitions": "The barrier for electrons is the second layer's conduction edge less the first's, and that for holes is the first's valence edge less the second's. Of the four methods, the last is the result, and the only one that the check against measurements speaks of. The substrate only sets the lattice in the plane. Strain is positive under tension, against a lattice that in an alloy is interpolated linearly between calculated ones.", "barriers_from_the_first_layer_into_the_second_eV": {"r²SCAN": {"electrons": 0.426, "holes": -0.076}, "HSE06": {"electrons": 0.368, "holes": -0.051}, "dielectric-dependent hybrid": {"electrons": 0.443, "holes": 0.106}, "that hybrid with spin–orbit coupling": {"electrons": 0.443, "holes": 0.106}}, "calculated_alignment": "straddling (type I)", "layers": [{"material": "β-Al₀.₅Ga₁.₅O₃", "is_an_ordered_model_of_an_alloy": true, "strains_along_the_cell_vectors_in_the_plane_percent": [0.95, 1.06], "principal_strains_in_the_plane_percent": [0.95, 1.06], "strain_along_the_growth_percent": -0.75, "mean_bonds_A": {"Al–O": 1.952, "Ga–O": 2.0, "Ga–O in tetrahedra": 1.849}, "electronic_permittivity_r2scan": 3.57, "share_of_exact_exchange": 0.28, "orbitals_of_the_edges_r2scan": {"valence": {"O 2p": 0.984, "Ga 3d": 0.01}, "conduction": {"O 2s": 0.305, "O 2p": 0.045, "Al 3s": 0.078, "Ga 4s": 0.562, "Ga 4p": 0.009}}, "gap_eV": {"r²SCAN": 3.244, "HSE06": 4.371, "dielectric-dependent hybrid": 5.409, "that hybrid with spin–orbit coupling": 5.409}, "structure_before_relaxing_A": {"symbols": ["O", "O", "O", "O", "O", "O", "O", "O", "O", "O", "O", "O", "Al", "Ga", "Al", "Ga", "Ga", "Ga", "Ga", "Ga"], "cell": [[14.736743, 0.0, 0.0], [0.0, 3.039, 0.0], [3.377972, 0.0, 4.624077]], "positions": [[3.282477, 0.0, 1.003425], [10.650848, 1.5195, 1.003425], [13.048335, 0.0, 1.017297], [5.679963, 1.5195, 1.017297], [8.204587, 0.0, 1.22538], [15.572959, 1.5195, 1.22538], [9.910128, 0.0, 3.398696], [2.541756, 1.5195, 3.398696], [5.066381, 0.0, 3.60678], [12.434753, 1.5195, 3.60678], [14.832239, 0.0, 3.620652], [7.463867, 1.5195, 3.620652], [5.030761, 0.0, 0.027744], [12.399132, 1.5195, 0.027744], [13.083955, 0.0, 4.596332], [5.715583, 1.5195, 4.596332], [14.710956, 0.0, 1.78027], [7.342584, 1.5195, 1.78027], [3.40376, 0.0, 2.843807], [10.772131, 1.5195, 2.843807]]}, "structure_after_relaxing_A": {"symbols": ["O", "O", "O", "O", "O", "O", "O", "O", "O", "O", "O", "O", "Al", "Ga", "Al", "Ga", "Ga", "Ga", "Ga", "Ga"], "cell": [[14.736743, 0.0, 0.0], [0.0, 3.039, 0.0], [3.438344, 0.0, 4.616815]], "positions": [[3.378862, -0.0, 0.982559], [10.616387, 1.5195, 1.002012], [13.048662, 0.0, 1.018522], [5.714154, 1.5195, 0.951101], [8.254055, -0.0, 1.183468], [15.601822, 1.5195, 1.215454], [9.921033, 0.0, 3.433347], [2.573265, 1.5195, 3.401361], [5.126425, -0.0, 3.598293], [12.460933, 1.5195, 3.665714], [14.796225, 0.0, 3.634257], [7.5587, 1.5195, 3.614803], [5.054068, 0.0, 0.006472], [12.36268, 1.5195, 0.022532], [13.121019, -0.0, 4.610343], [5.812408, 1.5195, 4.594283], [14.721225, 0.0, 1.770674], [7.374949, 1.5195, 1.746745], [3.453862, -0.0, 2.846142], [10.800138, 1.5195, 2.87007]]}}, {"material": "β-Al₁.₂₅In₀.₂₅Ga₀.₅O₃", "is_an_ordered_model_of_an_alloy": true, "strains_along_the_cell_vectors_in_the_plane_percent": [0.58, 1.13], "principal_strains_in_the_plane_percent": [0.58, 1.13], "strain_along_the_growth_percent": -0.6, "mean_bonds_A": {"In–O": 2.133, "Al–O": 1.959, "Al–O in tetrahedra": 1.786, "Ga–O in tetrahedra": 1.841}, "electronic_permittivity_r2scan": 3.32, "share_of_exact_exchange": 0.302, "orbitals_of_the_edges_r2scan": {"valence": {"O 2p": 0.978, "Al 3p": 0.013}, "conduction": {"O 2s": 0.278, "O 2p": 0.112, "In 5s": 0.177, "In 5p": 0.006, "Al 3s": 0.158, "Al 3p": 0.015, "Ga 4s": 0.25}}, "gap_eV": {"r²SCAN": 3.594, "HSE06": 4.688, "dielectric-dependent hybrid": 5.958, "that hybrid with spin–orbit coupling": 5.958}, "structure_before_relaxing_A": {"symbols": ["O", "O", "O", "O", "O", "O", "O", "O", "O", "O", "O", "O", "In", "Al", "Al", "Al", "Al", "Ga", "Al", "Ga"], "cell": [[14.736743, 0.0, 0.0], [0.0, 3.039, 0.0], [3.374731, 0.0, 4.610527]], "positions": [[3.281773, 0.0, 1.000484], [10.650145, 1.5195, 1.000484], [13.047622, 0.0, 1.014316], [5.67925, 1.5195, 1.014316], [8.203728, 0.0, 1.22179], [15.5721, 1.5195, 1.22179], [9.907746, 0.0, 3.388737], [2.539374, 1.5195, 3.388737], [5.063853, 0.0, 3.596211], [12.432225, 1.5195, 3.596211], [14.829701, 0.0, 3.610043], [7.461329, 1.5195, 3.610043], [5.030741, 0.0, 0.027663], [12.399113, 1.5195, 0.027663], [13.080733, 0.0, 4.582864], [5.712362, 1.5195, 4.582864], [14.709708, 0.0, 1.775053], [7.341336, 1.5195, 1.775053], [3.401766, 0.0, 2.835474], [10.770138, 1.5195, 2.835474]]}, "structure_after_relaxing_A": {"symbols": ["O", "O", "O", "O", "O", "O", "O", "O", "O", "O", "O", "O", "In", "Al", "Al", "Al", "Al", "Ga", "Al", "Ga"], "cell": [[14.736743, 0.0, 0.0], [0.0, 3.039, 0.0], [3.447708, 0.0, 4.60645]], "positions": [[3.0753, 0.0, 1.084934], [10.786564, 1.5195, 0.924691], [13.107304, 0.0, 0.940827], [5.779257, 1.5195, 1.164332], [8.39923, 0.0, 1.19437], [15.461669, 1.5195, 1.250026], [10.146071, 0.0, 3.333217], [2.551399, 1.5195, 3.383127], [4.890428, 0.0, 3.708285], [12.624684, 1.5195, 3.63986], [14.911138, 0.0, 3.560361], [7.292937, 1.5195, 3.579047], [4.986495, 0.0, 0.007771], [12.436574, 1.5195, -0.031652], [13.289766, 0.0, 4.57305], [5.584055, 1.5195, 4.620743], [14.695327, 0.0, 1.755765], [7.491988, 1.5195, 1.723781], [3.319764, 0.0, 2.875812], [11.014566, 1.5195, 2.776159]]}}], "superlattice": {"thicknesses_A": {"β-Al₀.₅Ga₁.₅O₃": 13.9, "β-Al₁.₂₅In₀.₂₅Ga₀.₅O₃": 13.8}, "atoms_held": [1, 4, 7, 10, 13, 16, 19, 22, 25, 28, 31, 34, 37, 40, 43, 46, 49, 52, 55, 58, 61, 64, 67, 70, 73, 76, 79, 82, 85, 88, 91, 94, 97, 100, 103, 106, 109, 112, 115, 118], "structure_before_relaxing_A": {"symbols": ["O", "O", "O", "O", "O", "O", "O", "O", "O", "O", "O", "O", "O", "O", "O", "O", "O", "O", "O", "O", "O", "O", "O", "O", "O", "O", "O", "O", "O", "O", "O", "O", "O", "O", "O", "O", "Al", "Al", "Al", "Ga", "Ga", "Ga", "Al", "Al", "Al", "Ga", "Ga", "Ga", "Ga", "Ga", "Ga", "Ga", "Ga", "Ga", "Ga", "Ga", "Ga", "Ga", "Ga", "Ga", "O", "O", "O", "O", "O", "O", "O", "O", "O", "O", "O", "O", "O", "O", "O", "O", "O", "O", "O", "O", "O", "O", "O", "O", "O", "O", "O", "O", "O", "O", "O", "O", "O", "O", "O", "O", "In", "In", "In", "Al", "Al", "Al", "Al", "Al", "Al", "Al", "Al", "Al", "Al", "Al", "Al", "Ga", "Ga", "Ga", "Al", "Al", "Al", "Ga", "Ga", "Ga"], "cell": [[14.736743, 0.0, 0.0], [0.0, 3.039, 0.0], [5.921413, 0.0, 27.669795]], "positions": [[3.378862, 0.0, 0.982559], [6.817206, 0.0, 5.599374], [10.25555, 0.0, 10.216189], [10.616387, 1.5195, 1.002012], [14.054731, 1.5195, 5.618827], [2.756332, 1.5195, 10.235642], [13.048662, 0.0, 1.018522], [1.750263, 0.0, 5.635337], [5.188607, 0.0, 10.252152], [5.714154, 1.5195, 0.951101], [9.152498, 1.5195, 5.567916], [12.590842, 1.5195, 10.184731], [8.254055, 0.0, 1.183468], [11.692399, 0.0, 5.800283], [15.130743, 0.0, 10.417098], [0.865079, 1.5195, 1.215454], [4.303423, 1.5195, 5.832269], [7.741767, 1.5195, 10.449084], [9.921033, 0.0, 3.433347], [13.359377, 0.0, 8.050162], [16.797721, 0.0, 12.666977], [2.573265, 1.5195, 3.401361], [6.011609, 1.5195, 8.018176], [9.449953, 1.5195, 12.634991], [5.126425, 0.0, 3.598293], [8.564769, 0.0, 8.215108], [12.003113, 0.0, 12.831923], [12.460933, 1.5195, 3.665714], [15.899277, 1.5195, 8.282529], [4.600878, 1.5195, 12.899344], [14.796225, 0.0, 3.634257], [3.497826, 0.0, 8.251072], [6.93617, 0.0, 12.867887], [7.5587, 1.5195, 3.614803], [10.997044, 1.5195, 8.231618], [14.435388, 1.5195, 12.848433], [5.054068, 0.0, 0.006472], [8.492412, 0.0, 4.623287], [11.930756, 0.0, 9.240102], [12.36268, 1.5195, 0.022532], [1.064281, 1.5195, 4.639347], [4.502625, 1.5195, 9.256162], [13.121019, 0.0, 4.610343], [16.559363, 0.0, 9.227158], [5.260964, 0.0, 13.843973], [5.812408, 1.5195, 4.594283], [9.250752, 1.5195, 9.211098], [12.689096, 1.5195, 13.827913], [14.721225, 0.0, 1.770674], [3.422826, 0.0, 6.387489], [6.86117, 0.0, 11.004304], [7.374949, 1.5195, 1.746745], [10.813293, 1.5195, 6.36356], [14.251637, 1.5195, 10.980375], [3.453862, 0.0, 2.846142], [6.892206, 0.0, 7.462957], [10.33055, 0.0, 12.079772], [10.800138, 1.5195, 2.87007], [14.238482, 1.5195, 7.486885], [2.940083, 1.5195, 12.1037], [13.390332, 0.0, 14.935379], [16.83804, 0.0, 19.541829], [5.549005, 0.0, 24.148279], [6.364853, 1.5195, 14.775136], [9.812561, 1.5195, 19.381586], [13.260269, 1.5195, 23.988036], [8.685593, 0.0, 14.791272], [12.133301, 0.0, 19.397722], [15.581009, 0.0, 24.004172], [16.094289, 1.5195, 15.014777], [4.805254, 1.5195, 19.621227], [8.252962, 1.5195, 24.227677], [3.977519, 0.0, 15.044815], [7.425227, 0.0, 19.651265], [10.872935, 0.0, 24.257715], [11.039958, 1.5195, 15.100471], [14.487666, 1.5195, 19.706921], [17.935374, 1.5195, 24.313371], [5.72436, 0.0, 17.183662], [9.172068, 0.0, 21.790112], [12.619776, 0.0, 26.396562], [12.866431, 1.5195, 17.233572], [16.314139, 1.5195, 21.840022], [19.761847, 1.5195, 26.446472], [15.20546, 0.0, 17.55873], [18.653168, 0.0, 22.16518], [7.364133, 0.0, 26.77163], [8.202973, 1.5195, 17.490305], [11.650681, 1.5195, 22.096755], [15.098389, 1.5195, 26.703205], [10.489427, 0.0, 17.410806], [13.937135, 0.0, 22.017256], [17.384843, 0.0, 26.623706], [17.607969, 1.5195, 17.429492], [6.318934, 1.5195, 22.035942], [9.766642, 1.5195, 26.642392], [15.301527, 0.0, 13.858216], [4.012492, 0.0, 18.464666], [7.4602, 0.0, 23.071116], [8.014863, 1.5195, 13.818793], [11.462571, 1.5195, 18.425243], [14.910279, 1.5195, 23.031693], [8.868055, 0.0, 18.423495], [12.315763, 0.0, 23.029945], [15.763471, 0.0, 27.636395], [15.899087, 1.5195, 18.471188], [19.346795, 1.5195, 23.077638], [2.136347, 1.5195, 0.014293], [10.273616, 0.0, 15.60621], [13.721324, 0.0, 20.21266], [17.169032, 0.0, 24.81911], [17.80702, 1.5195, 15.574226], [6.517985, 1.5195, 20.180676], [9.965693, 1.5195, 24.787126], [13.634796, 0.0, 16.726257], [17.082504, 0.0, 21.332707], [5.793469, 0.0, 25.939157], [6.592855, 1.5195, 16.626604], [10.040563, 1.5195, 21.233054], [13.488271, 1.5195, 25.839504]]}, "structure_after_relaxing_A": {"symbols": ["O", "O", "O", "O", "O", "O", "O", "O", "O", "O", "O", "O", "O", "O", "O", "O", "O", "O", "O", "O", "O", "O", "O", "O", "O", "O", "O", "O", "O", "O", "O", "O", "O", "O", "O", "O", "Al", "Al", "Al", "Ga", "Ga", "Ga", "Al", "Al", "Al", "Ga", "Ga", "Ga", "Ga", "Ga", "Ga", "Ga", "Ga", "Ga", "Ga", "Ga", "Ga", "Ga", "Ga", "Ga", "O", "O", "O", "O", "O", "O", "O", "O", "O", "O", "O", "O", "O", "O", "O", "O", "O", "O", "O", "O", "O", "O", "O", "O", "O", "O", "O", "O", "O", "O", "O", "O", "O", "O", "O", "O", "In", "In", "In", "Al", "Al", "Al", "Al", "Al", "Al", "Al", "Al", "Al", "Al", "Al", "Al", "Ga", "Ga", "Ga", "Al", "Al", "Al", "Ga", "Ga", "Ga"], "cell": [[14.736743, 0.0, 0.0], [0.0, 3.039, 0.0], [5.921413, 0.0, 27.669795]], "positions": [[3.30065, 0.0, 0.938245], [6.817206, 0.0, 5.599374], [10.238954, -0.0, 10.21664], [10.624041, 1.5195, 0.980448], [14.054731, 1.5195, 5.618827], [2.771689, 1.5195, 10.192526], [13.0613, 0.0, 0.984754], [1.750263, 0.0, 5.635337], [5.174447, -0.0, 10.276428], [5.686663, 1.5195, 0.95682], [9.152498, 1.5195, 5.567916], [12.558488, 1.5195, 10.160986], [8.245782, 0.0, 1.167238], [11.692399, 0.0, 5.800283], [15.138205, -0.0, 10.44134], [0.907848, 1.5195, 1.202413], [4.303423, 1.5195, 5.832269], [7.723198, 1.5195, 10.42402], [9.9178, 0.0, 3.421798], [13.359377, 0.0, 8.050162], [17.044657, 0.0, 12.58544], [2.574729, 1.5195, 3.404975], [6.011609, 1.5195, 8.018176], [9.37892, 1.5195, 12.627374], [5.10563, 0.0, 3.58237], [8.564769, 0.0, 8.215108], [11.875529, -0.0, 12.909028], [12.4527, 1.5195, 3.663523], [15.899277, 1.5195, 8.282529], [4.76029, 1.5195, 12.898422], [14.793553, 0.0, 3.618724], [3.497826, 0.0, 8.251072], [7.058182, -0.0, 12.873174], [7.551411, 1.5195, 3.607979], [10.997044, 1.5195, 8.231618], [14.21565, 1.5195, 12.783875], [5.002883, -0.0, 0.023143], [8.492412, 0.0, 4.623287], [11.908333, 0.0, 9.22006], [12.368316, 1.5195, -0.023103], [1.064281, 1.5195, 4.639347], [4.50804, 1.5195, 9.226991], [13.12084, 0.0, 4.59545], [16.559363, 0.0, 9.227158], [5.4051, 0.0, 13.841343], [5.797915, 1.5195, 4.574001], [9.250752, 1.5195, 9.211098], [12.517366, 1.5195, 13.923514], [14.744916, 0.0, 1.739489], [3.422826, 0.0, 6.387489], [6.866211, -0.0, 11.017195], [7.364009, 1.5195, 1.735661], [10.813293, 1.5195, 6.36356], [14.210341, 1.5195, 10.925115], [3.428713, 0.0, 2.804851], [6.892206, 0.0, 7.462957], [10.257164, -0.0, 12.08084], [10.798928, 1.5195, 2.852053], [14.238482, 1.5195, 7.486885], [3.152683, 1.5195, 12.016352], [13.461758, -0.0, 14.978468], [16.83804, 0.0, 19.541829], [5.567189, -0.0, 24.15026], [6.352394, 1.5195, 14.80217], [9.812561, 1.5195, 19.381586], [13.243135, 1.5195, 24.033399], [8.669334, -0.0, 14.824886], [12.133301, 0.0, 19.397722], [15.58862, 0.0, 23.985533], [16.093297, 1.5195, 15.009876], [4.805254, 1.5195, 19.621227], [8.291064, 1.5195, 24.250897], [3.973497, -0.0, 15.065298], [7.425227, 0.0, 19.651265], [10.870621, 0.0, 24.225017], [10.996445, 1.5195, 15.128794], [14.487666, 1.5195, 19.706921], [17.946515, 1.5195, 24.334046], [5.729456, -0.0, 17.202364], [9.172068, 0.0, 21.790112], [12.377728, -0.0, 26.479615], [12.871577, 1.5195, 17.238483], [16.314139, 1.5195, 21.840022], [19.832892, 1.5195, 26.455473], [15.224109, -0.0, 17.577861], [18.653168, 0.0, 22.16518], [7.482122, 0.0, 26.712496], [8.21412, 1.5195, 17.491285], [11.650681, 1.5195, 22.096755], [14.939664, 1.5195, 26.710909], [10.49384, -0.0, 17.429086], [13.937135, 0.0, 22.017256], [17.259738, 0.0, 26.622224], [17.60843, 1.5195, 17.436017], [6.318934, 1.5195, 22.035942], [9.974763, 1.5195, 26.696], [15.339067, 0.0, 13.822883], [4.012492, 0.0, 18.464666], [7.481759, -0.0, 23.089489], [8.006125, 1.5195, 13.861771], [11.462571, 1.5195, 18.425243], [14.907572, 1.5195, 23.055339], [8.869768, -0.0, 18.440639], [12.315763, 0.0, 23.029945], [15.614169, -0.0, 27.648948], [15.912788, 1.5195, 18.490705], [19.346795, 1.5195, 23.077638], [2.303714, 1.5195, -0.073193], [10.24411, -0.0, 15.643282], [13.721324, 0.0, 20.21266], [17.156271, 0.0, 24.811349], [17.797787, 1.5195, 15.582751], [6.517985, 1.5195, 20.180676], [10.013275, 1.5195, 24.828488], [13.66015, -0.0, 16.765649], [17.082504, 0.0, 21.332707], [5.864803, 0.0, 25.936661], [6.593561, 1.5195, 16.648559], [10.040563, 1.5195, 21.233054], [13.285438, 1.5195, 25.919343]]}}, "run_times": ["r²SCAN relaxation of a strained layer in the DFT code (20 atoms): 30 s on 16 vCPUs (Intel Xeon).", "r²SCAN bands and permittivity of a strained layer in the DFT code (20 atoms): 51 s on 16 vCPUs (AMD EPYC).", "r²SCAN, HSE06, dielectric-dependent hybrid and spin–orbit levels of a strained layer in the DFT code (20 atoms): 83 s on 16 vCPUs (AMD EPYC).", "r²SCAN relaxation of a strained layer in the DFT code (20 atoms): 44 s on 16 vCPUs (AMD EPYC).", "r²SCAN bands and permittivity of a strained layer in the DFT code (20 atoms): 147 s on 16 vCPUs (AMD EPYC).", "r²SCAN, HSE06, dielectric-dependent hybrid and spin–orbit levels of a strained layer in the DFT code (20 atoms): 56 s on 16 vCPUs (Intel Xeon).", "r²SCAN relaxation of the superlattice (120 atoms): 52 s on 16 vCPUs (AMD EPYC)."]}